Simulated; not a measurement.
{"material": "amorphous Si₀.₈Hf₀.₂O₁.₂₂N₀.₅₂ on GaN", "family": "amorphous insulators on GaN and silicon carbide", "design": {"channel": "GaN", "host": "Si", "guest": "Hf", "share": 0.2, "nitrogen": 0.3}, "what": "one cell of amorphous Si₀.₈Hf₀.₂O₁.₂₂N₀.₅₂", "formula": "Hf8N22O51Si34", "method": "Quenched from the melt with the learned potential PET-MAD, which also gave the vibrations, and relaxed with its cell in r²SCAN (our DFT code). The gap with vibrations is from one snapshot, so its difference from the gap at rest is noisy. A gap is at Γ. It passes over one filled level for every 20 anions, and up to as many empty ones that are spread over fewer than ten atoms. The optical permittivity is from r²SCAN in VASP.", "check_against_measurements": {"summary": "Barriers for holes were compared with 18 photoemission values from three groups, mostly of simple oxides on GaN. A change of insulator within one group's values was 0.63 eV off, against 1.03 eV for predicting no change, but among the metal oxides alone it was hardly better than predicting no change. Barriers for electrons failed the same check (1.6 eV off, no better than no change), and oxynitrides, the interface's own dipole and the other properties are unchecked.", "properties": {"barrier for holes": {"bar": "missed, with an error in a change of 0.63 eV, where 0.5 was allowed and predicting no change gives 1.03", "least_change_taken_as_resolved": "0.65 eV"}}, "failed": {"barrier for electrons": "an error in a change of 1.63 eV, against a bar of 0.50 and 1.60 for predicting no change"}}, "known_limit": "Against 12 measured cases on GaN and SiC, ten of this method's conduction edges were within about 0.8 eV, as often high as low. MgO's was about 3 eV too low, and that of an oxide of Al and Ti 1.5 eV too high. So a change in the barrier for electrons between insulators was no better than predicting none.", "caveats": ["By our own rule, a cell is partly crystallised if its cations' strongest Bragg peak is over half a perfect crystal's. Glassy ones have 0.15 to 0.4 of it, and some lie between.", "The hybrid's gaps of these glasses can miss those of real films by about 2 eV either way. Silica's is 9.9 eV against a measured 8.9 (Afanas'ev and Stesmans, 2000), and MgO's barriers on GaN are 2.3 eV for holes and 0.1 for electrons, against a measured 1.2 and 2.8 (Supardan and colleagues, 2019)."], "quench_ps": 13.8, "partly_crystallised": false, "density_g_cm3": 3.518, "optical_permittivity_zz": 2.81, "gap_ev": {"r2scan": 4.121, "hse06": 5.073, "dielectric_dependent_pbe0": 6.778, "dielectric_dependent_pbe0_with_vibrations": 6.483}, "cations": {"Hf": {"anions_around": 5.5, "median_bond_angstrom": 2.124}, "Si": {"anions_around": 3.971, "median_bond_angstrom": 1.638}}, "largest_force_left_ev_angstrom": 0.037, "structure_from_learned_potential": {"lattice_angstrom": [[11.829, 0.0, 0.0], [0.0, 11.829, 0.0], [0.0, 0.0, 11.829]], "sites_fractional": [["Hf", 0.0969, 0.3377, 0.3607], ["O", 0.5691, 0.3338, 0.7087], ["O", 0.7399, 0.7391, 0.7656], ["O", 0.545, 0.2676, 0.4987], ["N", 0.565, 0.7911, 0.0183], ["O", 0.1013, 0.6211, 0.662], ["Si", 0.6346, 0.9084, 0.0683], ["Hf", 0.4011, 0.3084, 0.4028], ["N", 0.2706, 0.5234, 0.068], ["Si", 0.8852, 0.3131, 0.5318], ["N", 0.2321, 0.6767, 0.4707], ["O", 0.9802, 0.3128, 0.6271], ["Si", 0.0921, 0.7579, 0.1107], ["Si", 0.6428, 0.0704, 0.7504], ["O", 0.337, 0.1191, 0.1779], ["O", 0.5785, 0.5786, 0.7424], ["O", 0.762, 0.8723, 0.1051], ["Si", 0.1104, 0.5426, 0.7754], ["O", 0.5234, 0.7863, 0.7869], ["O", 0.8168, 0.2438, 0.0106], ["Si", 0.2671, 0.535, 0.4367], ["Hf", 0.5556, 0.4439, 0.8365], ["N", 0.6007, 0.5555, 0.9969], ["O", 0.6643, 0.7481, 0.367], ["Hf", 0.5004, 0.1266, 0.1839], ["Si", 0.2604, 0.6395, 0.968], ["O", 0.7654, 0.1777, 0.1984], ["N", 0.587, 0.1296, 0.3312], ["O", 0.8976, 0.4346, 0.2664], ["N", 0.5896, 0.1949, 0.0513], ["O", 0.3823, 0.1152, 0.4708], ["N", 0.7089, 0.3934, 0.8873], ["O", 0.3895, 0.9049, 0.9054], ["O", 0.4553, 0.323, 0.2365], ["Si", 0.6263, 0.2704, 0.6069], ["Si", 0.2444, 0.1123, 0.4482], ["O", 0.7052, 0.5325, 0.344], ["N", 0.9562, 0.2392, 0.4264], ["O", 0.3185, 0.1014, 0.9619], ["Si", 0.1699, 0.0843, 0.7003], ["Si", 0.1794, 0.4021, 0.0681], ["O", 0.7079, 0.9529, 0.7337], ["Si", 0.2536, 0.1456, 0.0741], ["N", 0.0705, 0.8195, 0.519], ["N", 0.715, 0.1637, 0.8333], ["N", 0.856, 0.5138, 0.0148], ["Si", 0.7946, 0.2777, 0.8777], ["Hf", 0.1905, 0.827, 0.3616], ["O", 0.9642, 0.0175, 0.5122], ["O", 0.1047, 0.186, 0.7672], ["Hf", 0.5379, 0.0679, 0.4774], ["Si", 0.4641, 0.7904, 0.9104], ["Si", 0.38, 0.034, 0.8593], ["Si", 0.714, 0.2577, 0.0995], ["O", 0.232, 0.2788, 0.0486], ["Si", 0.6134, 0.706, 0.7207], ["N", 0.3114, 0.5664, 0.2973], ["O", 0.4655, 0.6925, 0.4204], ["Si", 0.1298, 0.7009, 0.56], ["Si", 0.7953, 0.4312, 0.3573], ["Si", 0.0043, 0.9193, 0.5998], ["O", 0.4546, 0.385, 0.9609], ["Si", 0.569, 0.7709, 0.465], ["O", 0.7274, 0.3122, 0.3624], ["O", 0.717, 0.6654, 0.1592], ["O", 0.9854, 0.5558, 0.8289], ["O", 0.2182, 0.9859, 0.3978], ["N", 0.9263, 0.3302, 0.8421], ["O", 0.1012, 0.8766, 0.204], ["N", 0.0947, 0.647, 0.2054], ["N", 0.2296, 0.2352, 0.3779], ["O", 0.3311, 0.7893, 0.2767], ["N", 0.1877, 0.7487, 0.0138], ["N", 0.5211, 0.6302, 0.2106], ["O", 0.611, 0.7312, 0.5865], ["O", 0.3912, 0.6772, 0.9359], ["Si", 0.7203, 0.4717, 0.0106], ["N", 0.0571, 0.4389, 0.0097], ["O", 0.6192, 0.1231, 0.6242], ["Si", 0.9488, 0.4569, 0.919], ["Si", 0.8045, 0.8594, 0.7711], ["O", 0.9575, 0.7653, 0.0711], ["O", 0.7944, 0.0903, 0.3989], ["O", 0.6611, 0.995, 0.9672], ["Si", 0.2085, 0.5541, 0.2015], ["O", 0.8595, 0.4387, 0.4796], ["O", 0.2163, 0.5849, 0.8478], ["O", 0.5546, 0.9701, 0.1583], ["O", 0.1349, 0.0871, 0.1111], ["O", 0.9959, 0.0551, 0.2903], ["N", 0.3625, 0.4436, 0.4809], ["O", 0.9006, 0.8676, 0.6737], ["O", 0.089, 0.9737, 0.6948], ["Si", 0.6563, 0.6423, 0.2807], ["Si", 0.7201, 0.18, 0.3259], ["O", 0.1276, 0.4076, 0.7543], ["N", 0.5163, 0.0824, 0.8298], ["Si", 0.6133, 0.1197, 0.9349], ["N", 0.1363, 0.4235, 0.2087], ["Si", 0.8788, 0.8726, 0.0331], ["O", 0.7626, 0.2781, 0.5897], ["Si", 0.0358, 0.3045, 0.7504], ["Si", 0.4066, 0.6748, 0.2963], ["Si", 0.597, 0.6675, 0.0823], ["Hf", 0.4965, 0.4345, 0.1103], ["N", 0.6727, 0.3924, 0.125], ["O", 0.9499, 0.9821, 0.0771], ["O", 0.1875, 0.1246, 0.5718], ["O", 0.5399, 0.9039, 0.4719], ["Hf", 0.9757, 0.5195, 0.1459], ["O", 0.139, 0.4744, 0.4407], ["O", 0.2925, 0.0496, 0.7534], ["Si", 0.9332, 0.0995, 0.4069], ["Si", 0.0447, 0.0057, 0.1716], ["O", 0.8578, 0.8761, 0.897]]}, "structure_after_r2scan": {"lattice_angstrom": [[11.497, 0.19, 0.071], [0.19, 11.734, 0.012], [0.071, 0.012, 12.275]], "sites_fractional": [["Hf", 0.0949, 0.3381, 0.3521], ["O", 0.5735, 0.3412, 0.7054], ["O", 0.7507, 0.7405, 0.7648], ["O", 0.5489, 0.2647, 0.5016], ["N", 0.5643, 0.7894, 0.0155], ["O", 0.1133, 0.6288, 0.6742], ["Si", 0.6324, 0.9062, 0.0655], ["Hf", 0.4084, 0.2988, 0.392], ["N", 0.2849, 0.5168, 0.0701], ["Si", 0.8892, 0.3136, 0.5319], ["N", 0.2301, 0.6706, 0.4719], ["O", 0.9793, 0.3239, 0.6292], ["Si", 0.0995, 0.7582, 0.1141], ["Si", 0.6362, 0.0769, 0.7564], ["O", 0.3383, 0.0946, 0.1625], ["O", 0.5927, 0.5813, 0.7417], ["O", 0.7647, 0.8671, 0.0942], ["Si", 0.113, 0.5469, 0.783], ["O", 0.5295, 0.7892, 0.7857], ["O", 0.816, 0.2306, 0.0102], ["Si", 0.2677, 0.5326, 0.4276], ["Hf", 0.5564, 0.4481, 0.8302], ["N", 0.5867, 0.5498, 0.0105], ["O", 0.6791, 0.7475, 0.3718], ["Hf", 0.4993, 0.1236, 0.1846], ["Si", 0.2718, 0.6359, 0.9729], ["O", 0.7449, 0.1652, 0.1967], ["N", 0.5687, 0.1381, 0.3353], ["O", 0.9097, 0.4248, 0.2695], ["N", 0.5748, 0.2055, 0.0489], ["O", 0.3834, 0.1071, 0.4795], ["N", 0.7052, 0.3934, 0.8968], ["O", 0.387, 0.9023, 0.9009], ["O", 0.4441, 0.3112, 0.2239], ["Si", 0.6271, 0.2704, 0.6075], ["Si", 0.243, 0.1143, 0.4534], ["O", 0.7105, 0.5349, 0.3346], ["N", 0.9598, 0.2361, 0.4304], ["O", 0.2935, 0.093, 0.9533], ["Si", 0.17, 0.0887, 0.6948], ["Si", 0.1873, 0.3994, 0.0696], ["O", 0.7034, 0.9562, 0.743], ["Si", 0.2482, 0.1367, 0.0711], ["N", 0.0688, 0.8182, 0.5248], ["N", 0.7084, 0.1677, 0.8379], ["N", 0.8548, 0.5111, 0.0182], ["Si", 0.7946, 0.276, 0.8835], ["Hf", 0.18, 0.8316, 0.3694], ["O", 0.9539, 0.0154, 0.5096], ["O", 0.1033, 0.1891, 0.7641], ["Hf", 0.5458, 0.0692, 0.4826], ["Si", 0.4688, 0.7877, 0.9061], ["Si", 0.371, 0.032, 0.8572], ["Si", 0.7111, 0.2514, 0.0973], ["O", 0.2453, 0.2743, 0.0541], ["Si", 0.6232, 0.7094, 0.7179], ["N", 0.3136, 0.5751, 0.2959], ["O", 0.4715, 0.6956, 0.4249], ["Si", 0.1336, 0.6993, 0.5663], ["Si", 0.7983, 0.4287, 0.354], ["Si", 0.0017, 0.9233, 0.5989], ["O", 0.4446, 0.3804, 0.9351], ["Si", 0.5795, 0.7696, 0.4674], ["O", 0.7248, 0.3138, 0.3531], ["O", 0.7212, 0.6632, 0.1575], ["O", 0.9838, 0.5586, 0.8359], ["O", 0.2062, 0.9896, 0.4075], ["N", 0.9268, 0.3323, 0.8452], ["O", 0.0976, 0.8766, 0.2067], ["N", 0.0911, 0.643, 0.1996], ["N", 0.2332, 0.2321, 0.375], ["O", 0.3275, 0.8016, 0.2946], ["N", 0.2109, 0.7485, 0.0322], ["N", 0.5241, 0.6589, 0.2191], ["O", 0.6203, 0.7323, 0.5874], ["O", 0.3989, 0.6707, 0.9215], ["Si", 0.7158, 0.4699, 0.017], ["N", 0.0615, 0.4349, 0.0113], ["O", 0.6166, 0.1249, 0.6323], ["Si", 0.9507, 0.4572, 0.9228], ["Si", 0.8075, 0.8639, 0.7744], ["O", 0.97, 0.7688, 0.0578], ["O", 0.7833, 0.0947, 0.3985], ["O", 0.6512, 0.0013, 0.9732], ["Si", 0.2158, 0.5538, 0.1992], ["O", 0.8567, 0.4368, 0.4745], ["O", 0.2136, 0.5839, 0.8621], ["O", 0.5623, 0.9666, 0.164], ["O", 0.1242, 0.0953, 0.1194], ["O", 0.9841, 0.053, 0.2907], ["N", 0.3675, 0.4365, 0.4648], ["O", 0.9007, 0.875, 0.6766], ["O", 0.0887, 0.9798, 0.6853], ["Si", 0.6615, 0.6512, 0.2788], ["Si", 0.7064, 0.1822, 0.3229], ["O", 0.1299, 0.4118, 0.7546], ["N", 0.5067, 0.0892, 0.8341], ["Si", 0.6022, 0.1263, 0.936], ["N", 0.1443, 0.4222, 0.2048], ["Si", 0.8839, 0.8755, 0.0257], ["O", 0.7662, 0.2735, 0.5866], ["Si", 0.0348, 0.3111, 0.7486], ["Si", 0.4083, 0.685, 0.3051], ["Si", 0.5913, 0.6669, 0.0897], ["Hf", 0.4882, 0.4022, 0.0846], ["N", 0.6741, 0.3866, 0.1253], ["O", 0.9465, 0.9854, 0.0779], ["O", 0.1861, 0.1364, 0.5729], ["O", 0.5504, 0.9051, 0.4734], ["Hf", 0.9756, 0.5153, 0.1453], ["O", 0.1373, 0.472, 0.4292], ["O", 0.293, 0.0468, 0.7478], ["Si", 0.9269, 0.0992, 0.4077], ["Si", 0.0367, 0.0067, 0.1745], ["O", 0.8633, 0.8833, 0.8944]]}, "run_times": ["r²SCAN and HSE06 on the channel's crystal in our DFT code (4 atoms): 11 s on 16 vCPUs (Intel Xeon).", "melt, quench and vibrations of the glass with PET-MAD, 6 runs (115 atoms): 1,674 to 1,772 s each on 4 vCPUs (AMD EPYC).", "r²SCAN relaxation of the glass in our DFT code, 6 runs (115 atoms): 163 to 928 s each on 16 vCPUs (AMD EPYC, Intel Xeon).", "levels of the glass in our DFT code, once with HSE06 and twice with dielectric-dependent PBE0, 6 runs (115 atoms): 235 to 730 s each on 16 vCPUs (AMD EPYC, Intel Xeon).", "melt and quench of the insulator on the channel with PET-MAD, 10 runs (299 atoms): 1,340 to 2,861 s each on 16 vCPUs (AMD EPYC).", "r²SCAN relaxation of the stack in our DFT code, 10 runs (389 atoms): 364 to 1,131 s each on 16 vCPUs (AMD EPYC, Intel Xeon)."]}